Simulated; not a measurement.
{"formula": "CaNi4Si2", "space_group": "I4/mcm", "property": "plasma frequency and Fermi velocity", "method": {"name": "r²SCAN", "program": "The DFT code and BoltzTraP2 26.3.1", "known_error": "In our tests on 28 metals, its plasma frequencies missed the measured ones by 13% in the median and were mostly too high, most of all in the magnets Fe and FeSn, at 1.7 and 2.6 times the measured."}, "notes": ["BoltzTraP2 interpolated the bands from 726 irreducible k-points. The sums over the Fermi surface are at 300 K, without spin–orbit coupling. The plasma frequency is Drude's, unscreened. All electrons are taken to have one mean free path λ, which isn't calculated. Correlations that make electrons heavier are left out."], "structure": {"cell": {"a": 7.214, "c": 7.167}, "sites": [["Ca", "4a", 0, 0, 0.25], ["Ni", "16l", 0.1442, 0.6442, 0.1624], ["Si", "8h", 0.3481, 0.8481, 0]], "relaxed_in": "r²SCAN", "starting_structure": "a calculated one, made by putting other elements into a structure from the Materials Project or the Crystallography Open Database and relaxing it with the learned potential PET-OMat"}, "values": {"plasma_frequency_eV": 3.54, "rms_fermi_velocity_1e5_m_per_s": 3.75, "resistivity_times_mean_free_path_1e-16_ohm_m2": 15.7, "lowest_plasma_frequency_eV": 3.12, "highest_plasma_frequency_eV": 4.26, "resistivity_times_mean_free_path_along_best_axis_1e-16_ohm_m2": 10.9, "resistivity_times_mean_free_path_along_worst_axis_1e-16_ohm_m2": 20.1}, "ground_state": {"method": "r²SCAN", "program": "dft", "energy_above_hull_meV_per_atom": 42, "magnetic_order": "none"}, "notes_on_the_results": {"notes": ["The plasma frequency is 3.12 eV in the ab plane and 4.26 along c, with a root mean square of 3.54. On their own k-mesh, these sums have 0.45 states per eV and atom at the Fermi level.", "The resistivity times λ is 20.1 × 10⁻¹⁶ Ω m² in the ab plane and 10.9 along c, with a harmonic mean of 15.7."]}, "run_times": {"this_property": ["r²SCAN single point with band energies, 7 runs (14 atoms, 256 k-points): from 15 s (bands at 265 k-points) to 63 s (bands at 726 k-points) on 16 vCPUs (Intel Xeon), summing to 3.4 min.", "BoltzTraP2, band interpolation and Boltzmann transport, 4 runs (14 atoms, 8 bands): from 4 s (59 irreducible k-points) to 8 s (726 irreducible k-points) on 4 vCPUs (AMD EPYC), summing to 21 s.", "Together these used 55 vCPU-minutes."]}}